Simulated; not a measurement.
{"subject": "Diffusion of P in place of Si, with one Si vacancy, along the coherent interface of C54 TiSi2(001) with O-terminated α-quartz SiO2(0001)", "series": ["Vacancies, alone or with a guest, diffusing along the coherent interface of C54 TiSi2(001) with O-terminated α-quartz SiO2(0001), in which the moving element changes", "Diffusion of P in place of Si, with one Si vacancy, along interfaces of TiSi2 (C54), in which the liner or cap changes"], "method": "Plane-wave PAW r²SCAN, at a cutoff of 540 eV, with no spin–orbit coupling, zero-point energy, tunnelling or entropy. The periodic cell has 108 sites and one defect, 8.2 Å from its images. Its size is fixed, as are the atoms at its second interface, 12.8 Å away through the TiSi2 and 11.5 Å on the other side. The perfect crystal's cell has 96 sites, and meshes that are about as dense. A learned potential proposed the defect's forms and the hops between them, some of several atoms at once, from 4.5 Å into the TiSi2, where heights are negative, to 1.0 Å beyond the interface. Any Si site of the SiO2 in that zone counted as the wire's do. The guest wasn't tried on the other sites of the SiO2 or inside that, where it may lie lower. An optimiser of ours then relaxed on r²SCAN's forces the forms that might be lowest, and the forms and saddles of the lowest routes, aiming at 0.03 eV/Å, on 6 k-points and with a Gaussian smearing of 0.25 eV. Those runs had no spin. It passed by those of the host's hops that the potential, corrected by the case's DFT results, put about 0.3 eV or more under their route's top. Hops in which atoms pass from site to site in a ring round the cell, or that take an antisite about half its width from the rest of the defect, were left out. Each relaxed hop was traced from end to end, in steps that move no atom by more than about 1 Å, so a short one may have no points but its ends and its top. No frequencies were calculated. Each energy is a single point on 41 k-points, with a search for lower electronic states, extrapolated from a smearing of 0.15 eV. There the program solves a few k-points and interpolates to the rest, and the search's trials take a coarser mesh. The other methods are such single points on r²SCAN's deciding structures, on 41 k-points, scaled to their own volume of TiSi2: PBEsol (510 eV, lengths × 0.996) and RPBE (510 eV, lengths × 1.0114). Lengths, charges and moments are r²SCAN's. A route is a chain of hops that carries P on without end, at least partly along the named direction, and its migration barrier is its highest point over that defect's lowest form. A guest and its vacancy or extra atom travel together, within about half the cell's width, so routes on which they part are left out. Of the host's atoms only Si was sent from site to site, so forms and routes with antisites weren't sought, though any that turned up count. They could raise or lower the barrier. Each migration barrier counts from the lowest state in its own cell, so where the interface binds the mover it can have a higher one than the crystal and still carry more.", "known_errors": "In random cases without a gap, a second search, twice as hard and on another potential, changed the easiest direction's value by 0.03 eV on average (2% of the mean value), and by over 0.1 eV in 4 of 32, and the other direction's by 0.02 eV on average (1% of the mean value), and by over 0.1 eV in 3 of 32. In tests, mostly of metals' grain boundaries, a new search in a cell of about twice the area changed the easiest direction's value by 0.15 eV on average (8% of the mean value), and by over 0.1 eV in 7 of 12, and the other direction's by 0.13 eV on average (6% of the mean value), and by over 0.1 eV in 3 of 11. One ordered boundary or interface at 0 K isn't a real one, which is more disordered and has many routes. ", "lab_check": "This sort missed its lab check, of activation energies along wires' interfaces. Differences between liners or caps were off by 0.39 eV, or 128% of their measured size. Real liners and caps are often amorphous, and ours are crystals.", "clean_interface": {"method": "r²SCAN", "surface_cells_of_wire_and_partner": [1, 1], "angle_between_their_shortest_lattice_vectors_deg": 0.1, "wire_strain_percent": 0, "partner_principal_strains_percent": [-2.9, -3.4], "wire_thickness_A": 12.8, "partner_thickness_A": 11.4, "wire_atoms_in_a_full_layer": 9, "wire_atoms_added_at_the_interface": -6, "wires_outer_layers": [{"atoms": 3, "spacing_from_the_partners_first_layer_A": 0.36}, {"atoms": 9, "spacing_from_the_partners_first_layer_A": 2.23}], "pairs_across_the_interface": {"Si-O": {"shortest_A": 1.65, "within_2.12_A": {"pairs_per_nm2": 6.8, "mean_A": 1.7}}, "Si-Si": {"shortest_A": 2.88}, "Ti-O": {"shortest_A": 1.94, "within_2.71_A": {"pairs_per_nm2": 11.9, "mean_A": 2.22}}, "Ti-Si": {"shortest_A": 2.91, "within_3.25_A": {"pairs_per_nm2": 3.4, "mean_A": 3.07}}}, "work_of_parting_one_layer_within_the_wire_J_m2": 3.26, "found_by": "learned potentials' searches over translations and the number of the wire's formula units, with the lowest forms relaxed in r²SCAN. The orientation and termination were chosen, and the interface was kept sharp."}, "in_the_perfect_crystal": [{"defect": "P in place of Si, with one Si vacancy", "searched": {"PET-MAD": {"starts": 48, "forms": 21, "paths": 62}, "r²SCAN": {"forms": 9, "paths": 7}}, "forms": [{"form": "A", "P": {"neighbours_A": {"Si": [2.48, 2.64, 2.84, 2.87], "Ti": [2.49, 2.51, 2.61, 2.71, 2.77]}, "next_atom_beyond_those_A": 3.18, "Voronoi_volume_A3": 15.2, "from_the_nearest_Si_site_A": 0.06, "Bader_charge_e": -1.21}, "emptiest_Si_site_before_it_was_emptied": {"neighbours_A": {"Si": [2.52, 2.52, 2.67, 2.79, 2.79, 3.19, 3.19, 3.19, 3.19], "Ti": [2.55, 2.55, 2.74, 2.74, 2.78]}, "next_atom_beyond_those_A": 4.18, "Voronoi_volume_A3": 13.9}, "nearest_atom_to_that_site_now_A": 2.48, "P_to_that_A": 2.54, "over_the_lowest_form_eV": {"r²SCAN": 0.0}}, {"form": "B", "P": {"neighbours_A": {"Si": [2.47, 2.6, 2.73, 2.92], "Ti": [2.48, 2.51, 2.65, 2.7, 2.8]}, "next_atom_beyond_those_A": 3.16, "Voronoi_volume_A3": 14.8, "from_the_nearest_Si_site_A": 0.11, "Bader_charge_e": -1.23}, "emptiest_Si_site_before_it_was_emptied": {"neighbours_A": {"Si": [2.52, 2.52, 2.67, 2.79, 2.79, 3.19, 3.19, 3.19, 3.19], "Ti": [2.55, 2.55, 2.74, 2.74, 2.78]}, "next_atom_beyond_those_A": 4.18, "Voronoi_volume_A3": 13.9}, "nearest_atom_to_that_site_now_A": 2.52, "P_to_that_A": 2.69, "over_the_lowest_form_eV": {"r²SCAN": 0.01}}, {"form": "C", "P": {"neighbours_A": {"Si": [2.29, 2.29], "Ti": [2.48, 2.48, 2.54, 2.82, 2.84]}, "next_atom_beyond_those_A": 3.6, "Voronoi_volume_A3": 16.4, "from_the_nearest_Si_site_A": 1.47, "Bader_charge_e": -1.69}, "emptiest_Si_site_before_it_was_emptied": {"neighbours_A": {"Si": [2.52, 2.52, 2.67, 2.79, 2.79, 3.19, 3.19, 3.19, 3.19], "Ti": [2.55, 2.55, 2.74, 2.74, 2.78]}, "next_atom_beyond_those_A": 4.18, "Voronoi_volume_A3": 13.9}, "nearest_atom_to_that_site_now_A": 1.5, "P_to_that_A": 1.5, "over_the_lowest_form_eV": {"r²SCAN": 0.2}}, {"form": "D", "P": {"neighbours_A": {"Ti": [2.5, 2.5, 2.67, 2.67, 2.74], "Si": [2.53, 2.54, 2.64, 2.89, 2.89, 3.19, 3.2, 3.25, 3.25]}, "next_atom_beyond_those_A": 4.13, "Voronoi_volume_A3": 13.8, "from_the_nearest_Si_site_A": 0.06, "Bader_charge_e": -1.18}, "emptiest_Si_site_before_it_was_emptied": {"neighbours_A": {"Si": [2.52, 2.52, 2.67, 2.79, 2.79, 3.19, 3.19, 3.19, 3.19], "Ti": [2.55, 2.55, 2.74, 2.74, 2.78]}, "next_atom_beyond_those_A": 4.18, "Voronoi_volume_A3": 13.9}, "nearest_atom_to_that_site_now_A": 2.52, "P_to_that_A": 5.61, "over_the_lowest_form_eV": {"r²SCAN": 0.26}}, {"form": "E", "P": {"neighbours_A": {"Ti": [2.49, 2.5, 2.67, 2.7, 2.75], "Si": [2.53, 2.55, 2.66, 2.88, 2.93]}, "next_atom_beyond_those_A": 3.21, "Voronoi_volume_A3": 13.9, "from_the_nearest_Si_site_A": 0.03, "Bader_charge_e": -1.17}, "emptiest_Si_site_before_it_was_emptied": {"neighbours_A": {"Si": [2.52, 2.52, 2.67, 2.79, 2.79, 3.19, 3.19, 3.19, 3.19], "Ti": [2.55, 2.55, 2.74, 2.74, 2.78]}, "next_atom_beyond_those_A": 4.18, "Voronoi_volume_A3": 13.9}, "nearest_atom_to_that_site_now_A": 2.5, "P_to_that_A": 4.78, "over_the_lowest_form_eV": {"r²SCAN": 0.26}}], "main_hops": [{"hop": 1, "between_forms": ["B", "C"], "atoms_that_move_A": [["P", 1.37]], "P_at_the_top": {"neighbours_A": {"Si": [2.31, 2.56], "Ti": [2.47, 2.49, 2.54, 2.55]}, "next_atom_beyond_those_A": 3.2, "Voronoi_volume_A3": 16.1, "Bader_charge_e": -1.35}, "top_over_its_two_ends_eV": {"r²SCAN": [0.32, 0.13]}, "top_over_the_lowest_form_eV": {"r²SCAN": 0.33}}, {"hop": 2, "between_forms": ["E", "D"], "atoms_that_move_A": [["Si", 2.61]], "Si_at_the_top": {"neighbours_A": {"Si": [2.3, 2.42], "Ti": [2.51, 2.52, 2.58, 2.71]}, "next_atom_beyond_those_A": 3.19, "Voronoi_volume_A3": 16.7, "Bader_charge_e": -0.74}, "top_over_its_two_ends_eV": {"r²SCAN": [0.35, 0.36]}, "top_over_the_lowest_form_eV": {"r²SCAN": 0.61}}], "lowest_route_in_any_direction": {"hops_in_a_repeat": 12, "repeat_A": 4.78, "highest_hop": 2, "migration_barrier_eV": {"r²SCAN": 0.61, "PBEsol": 0.67, "RPBE": 0.6}}}], "at_the_interface": [{"defect": "P in place of Si, with one Si vacancy", "searched": {"PET-MAD": {"starts": 206, "forms": 233, "paths": 431}, "r²SCAN": {"forms": 32, "paths": 24, "further_tops_looked_at": 9}}, "forms": [{"form": "A", "P": {"height_A": -1.49, "neighbours_A": {"Ti": [2.31, 2.42, 2.57, 2.58, 2.64], "Si": [2.41, 2.89]}, "next_atom_beyond_those_A": 2.97, "Voronoi_volume_A3": 15.1, "from_the_nearest_Si_site_A": 0.06, "Bader_charge_e": -1.38}, "emptiest_Si_site_before_it_was_emptied": {"height_A": 0.41, "neighbours_A": {"O": [1.65, 1.75]}, "next_atom_beyond_those_A": 2.29, "Voronoi_volume_A3": 12.3}, "nearest_atom_to_that_site_now_A": 1.27, "P_to_that_A": 3.91, "host_atoms_well_off_their_sites": 2, "over_the_lowest_form_eV": {"r²SCAN": 0.0}}, {"form": "B", "P": {"height_A": -1.19, "neighbours_A": {"Si": [2.24, 2.58, 2.95], "Ti": [2.56, 2.66, 2.77, 2.81]}, "next_atom_beyond_those_A": 3.05, "Voronoi_volume_A3": 18.3, "from_the_nearest_Si_site_A": 0.1, "Bader_charge_e": -1.41}, "emptiest_Si_site_before_it_was_emptied": {"height_A": -1.37, "neighbours_A": {"Si": [2.36, 2.48, 2.56, 2.79, 2.99], "Ti": [2.55, 2.69, 2.79, 2.83]}, "next_atom_beyond_those_A": 3.12, "Voronoi_volume_A3": 15.7}, "nearest_atom_to_that_site_now_A": 2.45, "P_to_that_A": 2.55, "over_the_lowest_form_eV": {"r²SCAN": 1.07}}, {"form": "C", "P": {"height_A": -1.27, "neighbours_A": {"Si": [2.27, 2.56, 2.87, 2.98], "Ti": [2.59, 2.6, 2.67, 2.7]}, "next_atom_beyond_those_A": 3.2, "Voronoi_volume_A3": 16.6, "from_the_nearest_Si_site_A": 0.18, "Bader_charge_e": -1.4}, "emptiest_Si_site_before_it_was_emptied": {"height_A": -1.45, "neighbours_A": {"Si": [2.41, 2.55, 2.62, 2.99, 3.07, 3.16], "Ti": [2.54, 2.6, 2.82, 2.87]}, "next_atom_beyond_those_A": 3.54, "Voronoi_volume_A3": 18.2}, "nearest_atom_to_that_site_now_A": 1.78, "P_to_that_A": 4.71, "over_the_lowest_form_eV": {"r²SCAN": 1.08}}, {"form": "D", "P": {"height_A": -1.4, "neighbours_A": {"Si": [2.29, 2.46, 2.95], "Ti": [2.53, 2.55, 2.67, 2.77]}, "next_atom_beyond_those_A": 3.09, "Voronoi_volume_A3": 16.0, "from_the_nearest_Si_site_A": 0.42, "Bader_charge_e": -1.23}, "emptiest_Si_site_before_it_was_emptied": {"height_A": -1.35, "neighbours_A": {"Si": [2.29, 2.49, 2.55, 2.76, 2.93], "Ti": [2.56, 2.65, 2.78, 2.92]}, "next_atom_beyond_those_A": 3.14, "Voronoi_volume_A3": 15.5}, "nearest_atom_to_that_site_now_A": 1.37, "P_to_that_A": 2.53, "host_atoms_well_off_their_sites": 2, "over_the_lowest_form_eV": {"r²SCAN": 1.71}}, {"form": "E", "P": {"height_A": -1.63, "neighbours_A": {"Si": [2.4, 2.43, 2.44], "Ti": [2.48, 2.5]}, "next_atom_beyond_those_A": 2.9, "Voronoi_volume_A3": 17.4, "from_the_nearest_Si_site_A": 1.46, "Bader_charge_e": -1.31}, "emptiest_Si_site_before_it_was_emptied": {"height_A": -1.27, "neighbours_A": {"Si": [2.3, 2.54, 2.56, 2.8, 2.93], "Ti": [2.63, 2.67, 2.81, 2.92]}, "next_atom_beyond_those_A": 3.1, "Voronoi_volume_A3": 15.9}, "nearest_atom_to_that_site_now_A": 1.54, "P_to_that_A": 1.54, "host_atoms_well_off_their_sites": 1, "over_the_lowest_form_eV": {"r²SCAN": 1.91}}], "main_hops": [{"hop": 1, "between_forms": ["E", "D"], "atoms_that_move_A": [["P", 1.12], ["Si", 1.1]], "P_at_the_top": {"height_A": -1.54, "neighbours_A": {"Si": [2.36, 2.43, 2.68, 2.83], "Ti": [2.45, 2.51, 2.73]}, "next_atom_beyond_those_A": 3.2, "Voronoi_volume_A3": 16.2, "Bader_charge_e": -1.2}, "top_over_its_two_ends_eV": {"r²SCAN": [0.05, 0.26]}, "top_over_the_lowest_form_eV": {"r²SCAN": 1.97}}, {"hop": 2, "between_forms": ["E", "one that isn't listed"], "atoms_that_move_A": [["Si", 1.18], ["O", 0.82]], "Si_at_the_top": {"height_A": 0.36, "neighbours_A": {"O": [1.69]}, "next_atom_beyond_those_A": 2.3, "Voronoi_volume_A3": 16.1, "Bader_charge_e": 1.3}, "top_over_the_lowest_form_eV": {"r²SCAN": 2.08}}, {"hop": 3, "between_forms": ["B", "C"], "atoms_that_move_A": [["Si", 2.83]], "Si_at_the_top": {"height_A": -1.17, "neighbours_A": {"Si": [2.45], "Ti": [2.49, 2.57, 2.61]}, "next_atom_beyond_those_A": 2.91, "Voronoi_volume_A3": 18.9, "Bader_charge_e": -0.68}, "top_over_its_two_ends_eV": {"r²SCAN": [1.01, 1.01]}, "top_over_the_lowest_form_eV": {"r²SCAN": 2.08}}], "lowest_route_along_[110]": {"hops_in_a_repeat": 34, "repeat_A": {"[110]": 7.12, "the normal to [110]": 4.13}, "highest_hop": 3, "migration_barrier_eV": {"r²SCAN": 2.08, "PBEsol": 2.11, "RPBE": 2.06}}, "lowest_route_along_the_normal_to_[110]": {"hops_in_a_repeat": 34, "repeat_A": {"[110]": 7.12, "the normal to [110]": 4.13}, "highest_hop": 3, "migration_barrier_eV": {"r²SCAN": 2.08, "PBEsol": 2.11, "RPBE": 2.06}}}], "result": {"in the perfect crystal": {"migration_barrier_eV": {"r²SCAN": 0.61, "PBEsol": 0.67, "RPBE": 0.6}}, "along [110]": {"migration_barrier_eV": {"r²SCAN": 2.08, "PBEsol": 2.11, "RPBE": 2.06}}, "along the normal to [110]": {"migration_barrier_eV": {"r²SCAN": 2.08, "PBEsol": 2.11, "RPBE": 2.06}}, "segregation_energy_eV_negative_if_bound": {"r²SCAN": -2.65, "PBEsol": -2.81, "RPBE": -2.68}, "easiest_top_over_the_lowest_state_in_the_perfect_crystal_eV": {"r²SCAN": -0.57, "PBEsol": -0.7, "RPBE": -0.61}, "easiest_direction_less_the_perfect_crystal_eV": {"r²SCAN": 1.47, "PBEsol": 1.44, "RPBE": 1.46}, "agreement": "The methods agree on the sign. In r²SCAN, PBEsol and RPBE the migration barrier is higher along the interface. They span 0.03 eV, or 2% of the largest.", "with_the_segregation_energy_counted": {"about": "That difference plus the segregation energy is the change in the activation energy of the flux that this defect carries, while it's dilute and in equilibrium with the perfect crystal. A strongly bound one soon fills its sites, and then gains less. Another defect may carry more.", "easiest_direction_less_the_perfect_crystal_eV": {"r²SCAN": -1.18, "PBEsol": -1.36, "RPBE": -1.22}, "agreement": "The methods agree on the sign. In r²SCAN, PBEsol and RPBE that flux has a lower activation energy along the interface. They span 0.18 eV, or 13% of the largest."}, "log10_rates": {"about": "The common logarithm of (kT/h) exp(−E/kT), per second, with that migration barrier as E. The prefactor is assumed, and entropies and correlation are left out, so it may be off by a few powers of ten. It's for a defect that is already there.", "at_100_C": {"easiest direction": {"r²SCAN": -15.2, "PBEsol": -15.6, "RPBE": -14.9, "spread": 0.7}, "perfect crystal": {"r²SCAN": 4.7, "PBEsol": 3.8, "RPBE": 4.8, "spread": 1.0}}, "at_400_C": {"easiest direction": {"r²SCAN": -2.4, "PBEsol": -2.7, "RPBE": -2.3, "spread": 0.4}, "perfect crystal": {"r²SCAN": 8.6, "PBEsol": 8.1, "RPBE": 8.7, "spread": 0.6}}}}, "structures": {"of": "P in place of Si, with one Si vacancy, at the interface, relaxed in r²SCAN", "cell_A": [[7.1153, 4.1324, 0.0], [-7.1577, 4.1324, 0.0], [-1.769, 0.4366, 24.2586]], "interface_at_z_A": 12.13, "symbols": "Ti Ti Ti O O O O O O Si Si Si Si Si Si Si Si Si Ti Ti Ti Ti Ti Ti Ti Ti Ti Ti Ti Ti Ti Ti Ti Ti O O O O O O O O O O O O O O O O O O O O O O O O O O O O O O Si Si Si Si Si Si Si Si Si Si Si Si Si Si Si Si Si Si Si Si Si Si Si Si Si Si Si Si Si Si Si Si Si Si Si Si Si Si Si Si Si Si P", "lowest_form_A": [[-0.74, 3.1, 24.09], [-3.14, 7.23, 24.09], [-5.5, 3.09, 24.1], [-2.79, 7.75, 22.32], [-5.15, 3.6, 22.32], [-0.38, 3.61, 22.32], [-4.78, 6.1, 22.79], [-0.05, 6.12, 22.8], [-2.4, 2.0, 22.81], [-5.93, 4.08, 0.25], [-3.81, 5.6, 0.04], [-1.17, 4.09, 0.25], [0.94, 5.61, 0.06], [3.59, 4.08, 0.24], [-1.42, 1.47, 0.06], [-2.28, 0.86, 21.63], [-4.68, 4.95, 21.62], [0.07, 4.98, 21.63], [-0.17, 0.66, 2.21], [-2.57, 4.79, 2.2], [2.19, 4.79, 2.2], [-4.92, 4.78, 4.41], [-0.16, 4.78, 4.42], [4.6, 4.78, 4.42], [1.02, 6.84, 6.53], [-1.34, 2.69, 6.52], [3.42, 2.69, 6.55], [-3.68, 2.7, 8.68], [1.05, 2.71, 8.73], [-1.3, 6.78, 8.74], [2.35, 4.86, 10.8], [-0.03, 0.54, 10.9], [-2.71, 4.53, 10.95], [-4.98, 4.23, 12.75], [2.48, 4.54, 12.98], [-6.99, 4.5, 12.91], [-2.95, 4.54, 13.02], [-3.08, 6.89, 13.97], [-5.19, 2.78, 13.9], [-0.42, 2.79, 13.48], [3.86, 5.57, 14.98], [-5.61, 5.55, 14.78], [-0.97, 5.48, 14.79], [-3.3, 4.79, 15.62], [1.43, 4.77, 15.42], [-0.86, 0.8, 15.4], [4.33, 3.6, 16.74], [-5.38, 3.69, 16.74], [-0.54, 3.61, 16.68], [-4.81, 6.16, 17.3], [-0.04, 6.06, 17.26], [-2.28, 1.88, 17.4], [2.45, 4.26, 18.57], [-7.18, 4.19, 18.62], [-2.33, 4.2, 18.6], [-2.87, 6.65, 19.14], [-5.24, 2.54, 19.12], [-0.37, 2.57, 19.13], [-3.17, 1.37, 20.36], [-5.54, 5.43, 20.33], [-0.8, 5.49, 20.35], [-3.17, 4.82, 21.07], [1.57, 4.85, 21.05], [-7.94, 4.89, 21.08], [-4.95, 3.36, 2.28], [2.2, 2.05, 2.26], [-0.19, 3.37, 2.29], [-0.2, 6.18, 2.26], [4.56, 3.36, 2.29], [-2.56, 2.05, 2.26], [2.25, 6.16, 4.4], [-2.59, 3.39, 4.38], [-0.11, 2.03, 4.4], [2.19, 3.39, 4.38], [-2.51, 6.16, 4.41], [-0.21, 7.52, 4.38], [3.37, 5.43, 6.54], [-3.68, 4.13, 6.55], [1.01, 1.33, 6.55], [1.06, 4.06, 6.54], [-1.39, 5.43, 6.57], [5.83, 4.07, 6.55], [3.5, 4.06, 8.7], [-1.26, 1.29, 8.65], [-6.08, 4.1, 8.66], [-3.73, 5.48, 8.73], [-1.4, 4.03, 8.65], [1.14, 5.42, 8.57], [4.7, 3.5, 10.79], [-2.34, 1.88, 10.71], [2.1, 2.03, 10.92], [-0.53, 2.94, 11.79], [-0.18, 4.96, 10.51], [3.29, 3.11, 12.58], [-2.51, 5.4, 14.34], [2.4, 5.48, 14.34], [0.01, 1.38, 14.18], [4.82, 5.01, 16.14], [-4.8, 5.05, 16.14], [-0.04, 5.0, 16.04], [3.37, 3.1, 17.95], [0.88, 7.2, 17.96], [-1.37, 3.08, 17.97], [-2.3, 5.29, 19.8], [2.46, 5.32, 19.79], [-7.06, 5.3, 19.8], [-4.96, 3.29, 10.64]], "top_of_the_easiest_route_A": [[-0.74, 3.1, 24.09], [-3.14, 7.23, 24.09], [-5.5, 3.09, 24.1], [-2.79, 7.75, 22.32], [-5.15, 3.6, 22.32], [-0.38, 3.61, 22.32], [-4.78, 6.1, 22.79], [-0.05, 6.12, 22.8], [-2.4, 2.0, 22.81], [-5.93, 4.08, 0.25], [-3.81, 5.6, 0.04], [-1.17, 4.09, 0.25], [0.94, 5.61, 0.06], [3.59, 4.08, 0.24], [-1.42, 1.47, 0.06], [-2.28, 0.86, 21.63], [-4.68, 4.95, 21.62], [0.07, 4.98, 21.63], [-0.18, 0.68, 2.2], [-2.58, 4.81, 2.2], [2.18, 4.81, 2.2], [-4.96, 4.81, 4.42], [-0.2, 4.81, 4.4], [4.55, 4.81, 4.39], [0.97, 6.88, 6.52], [-1.39, 2.72, 6.58], [3.37, 2.75, 6.51], [-3.67, 2.73, 8.68], [1.01, 2.79, 8.75], [-1.4, 6.89, 8.59], [2.36, 4.79, 10.84], [-0.1, 0.6, 10.96], [-2.72, 4.6, 10.79], [-5.03, 4.26, 12.79], [2.64, 4.37, 12.9], [-6.98, 4.62, 12.98], [-2.57, 4.26, 13.08], [-2.88, 6.77, 13.7], [-5.0, 2.68, 13.76], [-0.79, 2.64, 13.98], [3.99, 5.42, 14.92], [-5.59, 5.54, 14.84], [-0.83, 5.48, 14.82], [-3.23, 4.88, 15.55], [1.54, 4.71, 15.36], [-0.77, 0.54, 15.59], [4.3, 3.56, 16.8], [-5.24, 3.66, 16.73], [-0.44, 3.61, 16.71], [-4.79, 6.11, 17.35], [0.11, 6.04, 17.25], [-2.26, 1.91, 17.35], [2.42, 4.25, 18.6], [-7.12, 4.19, 18.58], [-2.3, 4.22, 18.57], [-2.88, 6.65, 19.2], [-5.19, 2.56, 19.14], [-0.38, 2.55, 19.14], [-3.15, 1.37, 20.36], [-5.54, 5.44, 20.34], [-0.8, 5.47, 20.34], [-3.17, 4.79, 21.06], [1.58, 4.86, 21.07], [-7.94, 4.86, 21.06], [-4.95, 3.39, 2.29], [2.19, 2.07, 2.26], [-0.19, 3.38, 2.28], [-0.21, 6.21, 2.25], [4.56, 3.38, 2.28], [-2.57, 2.08, 2.26], [2.21, 6.19, 4.39], [-2.6, 3.42, 4.39], [-0.16, 2.07, 4.41], [2.13, 3.42, 4.38], [-2.54, 6.19, 4.39], [-0.25, 7.55, 4.38], [3.32, 5.47, 6.54], [-3.74, 4.14, 6.55], [0.97, 1.4, 6.56], [1.03, 4.16, 6.56], [-1.43, 5.46, 6.52], [5.78, 4.15, 6.5], [3.42, 4.16, 8.61], [-1.36, 1.28, 8.76], [-6.18, 4.18, 8.63], [-3.78, 5.54, 8.7], [-1.32, 4.17, 8.69], [0.96, 5.53, 8.7], [-5.11, 3.36, 10.58], [2.26, 1.95, 10.81], [-1.39, 3.09, 12.51], [-0.12, 4.03, 10.87], [-0.82, 6.38, 10.96], [3.85, 3.16, 12.16], [-2.34, 5.39, 14.31], [2.53, 5.33, 14.22], [-0.01, 1.28, 14.38], [4.86, 4.93, 16.18], [-4.72, 5.05, 16.15], [0.11, 4.97, 16.05], [3.35, 3.08, 18.02], [0.97, 7.21, 17.95], [-1.34, 3.08, 17.95], [-2.3, 5.27, 19.8], [2.46, 5.33, 19.81], [-7.05, 5.29, 19.79], [-2.49, 1.91, 10.94]]}, "run_times": ["search for forms and paths on the learned potential PET-MAD (107 atoms): 4,981 s on 16 vCPUs (Intel Xeon).", "r²SCAN relaxations of forms, paths and saddles in the DFT code, 19 runs (107 atoms): 9 to 131 s each on one H100.", "force constants on the learned potential PET-MAD, from which DFT's optimiser starts, 13 runs (107 atoms): 39 to 175 s each on 8 vCPUs (AMD EPYC, Intel Xeon).", "search for forms and paths on the learned potential PET-MAD, 22 runs (95 to 107 atoms): 3 to 747 s each on 8 vCPUs (AMD EPYC, Intel Xeon).", "r²SCAN single point, with a search for lower electronic states, in the DFT code, 17 runs (95 to 108 atoms): 496 to 784 s each on 8 vCPUs (AMD EPYC, AMD EPYC 9755).", "PBEsol stresses of the perfect crystal, for its lattice, in the DFT code (6 atoms): 76 s on 16 vCPUs (AMD EPYC).", "PBEsol single point, with a search for lower electronic states, in the DFT code, 8 runs (95 to 108 atoms): 280 to 442 s each on 8 vCPUs (AMD EPYC, AMD EPYC 9755, Intel Xeon).", "RPBE stresses of the perfect crystal, for its lattice, in the DFT code (6 atoms): 59 s on 16 vCPUs (AMD EPYC).", "RPBE single point, with a search for lower electronic states, in the DFT code, 8 runs (95 to 108 atoms): 208 to 342 s each on 8 vCPUs (AMD EPYC, AMD EPYC 9755).", "r²SCAN relaxations of forms, paths and saddles in the DFT code, 13 runs (95 atoms): 212 to 758 s each on 8 vCPUs (AMD EPYC 9755)."]}